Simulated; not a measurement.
{"film": "Rh", "face": "Rh(111)", "precursor": "Rh(EtCp)(chd)", "co_reactants": ["CH3OH"], "abbreviations": {"EtCpH": "1-ethylcyclopentadiene, C7H10", "EtCp": "ethylcyclopentadienyl, C7H9", "chd": "1,3-cyclohexadiene, C6H8", "C6H6": "benzene, C6H6"}, "about": "A calculated cycle of thermal atomic layer deposition (ALD), in growth on one face of the film itself, so it says nothing of nucleation on another material. Its values are calculated, and use a measurement only where they say so. The precursor and the process may never have been tried, and volatility wasn't calculated. * marks an adsorbed species, (g) a gas and (s) a solid. Formulas show which atoms are joined, and no multiple bonds.", "caveat": "In rev-vdW-DF2's tests of this slab with Cl, CO and an adatom, a finer k-mesh than the energies' moved an energy of adsorption by up to 0.01 eV (0.6%), a wider cell (where the site was the same) by 0.04 eV (2.1%), and more held layers by 0.06 eV (3.0%), where the percentages are of those energies' mean size. The clean slab has no moment in rev-vdW-DF2, but r²SCAN+rVV10 has a magnetic state that is 3 meV an atom lower, which isn't used.", "series": ["Thermal ALD on Rh(111) with CH3OH, in which the metal's precursor changes", "Thermal ALD on Rh(111) from Rh(EtCp)(chd), in which the co-reactant changes", "Thermal ALD from Rh(EtCp)(chd) and CH3OH, in which the film or its face changes"], "conditions": "Rh(EtCp)(chd) at 10 Pa for 2 s, then CH3OH at 100 Pa for 10 s, each followed by 5 s in vacuum.", "method": {"slab": "The slab was cut from the crystal at rev-vdW-DF2's lattice (a = 3.811 Å), and is 6.6 Å thick, with its lowest 50% of atoms held.", "dft": "Plane-wave PAW DFT in our DFT code. Each adsorbed fragment and each step was calculated alone on a slab about 11 to 14 Å wide. Learned potentials proposed poses and paths, and rev-vdW-DF2 gave the structures and the adsorbates' harmonic vibrations. r²SCAN+rVV10, optB88-vdW and RPBE are single points on those. optB88-vdW is close kin to rev-vdW-DF2, so their agreement shows little. RPBE has no dispersion, and can leave a molecule unbound on those structures, which acts as a false barrier to its landing, so its kinetics means little for bulky precursors.", "network": "The steps were listed by rule: the loss of each ligand, the scissions of small fragments, chosen transfers of H and of ligands, and the ways to volatile products. A step outside that list may be faster. A metal complex or silane that any of our cycles doses is taken only in the pose in which it lands, even where a step makes it on the face. Some have a form that is lower by 0.2 to about 2 eV, so such a step can be far too slow. A larger ligand breaks down only by the one or two routes that a rough search with the learned potential PET-MAD found easiest, and takes H in one order. That choice matters: for one Ru precursor, adding other cycles' carbon fragments cut the growth 7 to 600 times, and the precursor's own deposition thousands of times.", "rates": "Harmonic transition-state theory, on the adsorbates' own modes less a saddle's lowest, with those under 50 cm⁻¹ raised to that, and ideal gases with their full entropy. There's no tunnelling, and equivalent paths count once. Diffusion and a molecule's landing in its adsorbed state are assumed to have no barrier. An atom joins or leaves a solid, with no barrier, as a bare adatom. On a flat face a lone one usually lies well above the solid, so the last ligand may leave more easily at a real step or island. A metal atom can also do so with one of the face's O, as at a kink, and in a further run with one halogen. Either can give etching, which may or may not be real. Where DFT's layers of a compound film's own elements, or of Al or Zn, gather into islands, atoms also pass straight between those and the solids, which can speed etching as well as growth, though a step's values are a lone adatom's. Other atoms first have to leave theirs.", "simulation": "Our own mean-field rate equations, with 15 sites a nm² and nothing fitted to measurements, ran from the clean face for up to 100 cycles. Residues can go on building up for thousands, so even a growth that isn't marked as still changing may later fall, or stop. By-products never return, one with a metal, Si or B but no C or H leaves no faster than its vapour pressure in that functional allows (where it isn't also a reactant, and the calculated solids and 100 Pa of O2 can make it up; RPBE's is often many powers of ten above the others', and can give false etching), and the face keeps its structure. In a cycle, residues stay on top and block the face, and a solid that their chemical potentials favour is only noted. The precursor was also run by itself, on the steps that all its cycles on this face share, and once more with its metal's carbides, nitrides, oxides and phosphides free to grow and one atomic layer of the film within reach. Any carbon of its own can also become graphite, with no barrier, in a third such run, and in no other. In those three its own O, and its N except on a nitride, are crowded as its other fragments are. No other solid has a surface of its own, so the model can miss the growth of an oxide that ends a real window. The cycles ended sooner only where they repeated exactly, or were very slow to integrate. Any others are marked as still changing if their deposit varied by over 5% plus 0.005 atoms a nm² in the last 30, unless they swing. A swing's mean can depend on the time steps. Bare foreign adatoms that are under 1e-20 a site name no solid, unless the face also holds islands of them, or bare carbon chains.", "crowding": "A fragment's binding weakens as in DFT's layers of it, or of one with the same two or more atoms other than H, and steeply beyond the densest, which a small cell can make too sharp for a large ligand. Any other, and NH3, is raised by the layer's spreading pressure times its van der Waals footprint, and if it's volatile by at most its binding. Any attraction in DFT's layers is left out, unless single atoms gather into islands. A gas with a calculated vapour pressure counts as volatile above 1e-4 Pa, a sharp switch that can itself start or stop the growth. Only this cycle's own layers lend their curves, so another cycle on this face may crowd the same fragment differently. A molecule that may lie on top of the layer takes almost no room, so one that evaporates slowly can pile up past a layer. A metal complex's saddle is raised as its reactants are, and any other by the mean of its two sides. There are no hydrogen bonds between unlike species, so NH3 and H2O are hindered too much. In 5678 of our rev-vdW-DF2 calculations of a fragment or a saddle in a layer of another, made after this rule was chosen, the mean rise was 0.52 eV, and 0.80 eV by this rule, whose mean error was 0.50 eV (77% of the rises' mean size). 40% of those layers were of O, CO, Cl or F, and 75% on pure metals. A full layer can jam, since a step's products need their whole size in it, which can give a false lack of growth. Growth can be very sensitive to those sizes: making one residue 7% smaller cut one cycle's a hundredfold, and giving fragments that differ only in H their own sizes, in place of one, moved some onsets by over 200 K, in several functionals alike. The model also assumes that H crowds only H, that bare metal atoms crowd only each other, that a co-reactant's own O, N, halogen, Si, B, Al or Zn species crowd only each other (but for O beside a halide or oxide precursor), and that all the rest crowd each other. In DFT's layers those groups do crowd each other. The assumption stands in for a real layer's defects and for reactions on top of it, so the groups' amounts can add up to more than a real face holds. One further run has a single group. Where a layer was calculated in two cells, and its lone fragment binds more strongly in the wider one than in the narrower, that gain is left out, as is any smaller repulsion."}, "checks_against_measurements": ["This model missed our pass mark against published processes (70% of each outcome right, and temperatures within 50 K, better than guessing their median and 75% in order). So did an earlier version, whose cases guided its changes. It ran at its own doses, on flat faces, and is fitted to no case, but wasn't built blind to any. Growth counted, self-limited or not, at any temperature that the paper tried, unless one foreign solid stayed favoured. The figures are rev-vdW-DF2's. Its new cases are too few for a pass. Of 6 processes that grew the metal, it grew it in 3, but all of those are just old cases with one more dose. In 6 that grew an oxide or a nitride, it grew no metal, but nothing else either. For 7 precursors, its temperatures of decomposition were a mean 219 K from the published ones (42% of the absolute temperature; +162 K with its sign), or 120 K (23%; +40 K) if their carbon can become graphite, against 85 K for guessing their median. Many of the published ones are only upper bounds, and one is disputed. On the old cases, which are no test of the changes, it grew the metal in 19 of the 24 that did (RPBE in 4, and rev-vdW-DF2 in 2 if every adsorbate crowds every other), and wrongly in 3 of the 11 that didn't. It was off by 78 K (16%; +58 K) in 18 lowest reported temperatures of growth, against 47 K for guessing, and by 267 K (50%; +255 K) in 8 of decomposition, or 126 K (24%; +37 K) with graphite, against 86 K. Temperatures outside 50 to 650 °C count as those ends, and without graphite 9 of the 15 precursors didn't decompose below 650 °C. Most of the processes that grew the metal burn the ligands of Ru, Rh or Ir, and none confirms the model's growth from a chloride, or of a silicide or an aluminide.", "Against the tabulated enthalpies of 26 whole reactions of 12 precursors (halides, carbonyls and RuO₄), for each molecule of precursor, the mean absolute error was 1.57 eV (47% of the mean size) in rev-vdW-DF2, 1.59 (47%) in r²SCAN+rVV10, 1.94 (57%) in optB88-vdW and 1.76 (52%) in RPBE. Every one was too far uphill in every method, so the methods' spread doesn't show this error. VASP repeated three of them in all but RPBE, and was a further 0.05 to 0.36 eV uphill (2% to 13% of the error). In rev-vdW-DF2, 93 differences between them of over 0.3 eV (5.1 on average) were 15% off, and 95% had the right sign. So rev-vdW-DF2 missed our pass mark (0.5 eV and 15%). For 3 that burn two precursors' ligands, the mean absolute error was 5.53 eV (8.9% of the mean size) in rev-vdW-DF2, 4.46 (7.1%) in r²SCAN+rVV10, 5.67 (9.1%) in optB88-vdW and 4.88 (7.8%) in RPBE. So rev-vdW-DF2 missed our pass mark (the same).", "Against 15 barriers of small molecules on Ru, Rh, Ir and NiAl, derived from measurements (three are those of functionals that match molecular beams, one of them RPBE), the mean absolute error was 0.41 eV (46% of the mean size) in rev-vdW-DF2, 0.50 (55%) in r²SCAN+rVV10, 0.35 (39%) in optB88-vdW and 0.16 (18%) in RPBE. On average rev-vdW-DF2 put the 7 from the gas 0.56 eV (77%) too low, the 5 splittings on the surface 0.29 eV (31%) too low and the 3 recombinations 0.28 eV (22%) too high. In rev-vdW-DF2, 29 differences between them of over 0.2 eV (0.87 on average) were 58% off, and 86% had the right sign. So rev-vdW-DF2 missed our pass mark (0.2 eV and 25%, with differences under 50% off and 85% right in sign). RPBE met it. Trends between faces are barely tested. No measured case had a halogen, a precursor or a large ligand, or was on Mo or a silicide.", "Against 9 binding energies of H, O and small molecules on Ru, Rh and Ir, derived from measurements, the mean absolute error was 0.33 eV (29% of the mean size) in rev-vdW-DF2, 0.49 (43%) in r²SCAN+rVV10, 0.33 (29%) in optB88-vdW and 0.29 (25%) in RPBE. In rev-vdW-DF2, all of them were too strong. RPBE's error is mostly that of NH₃ and two alkanes, which it binds too weakly or not at all. In rev-vdW-DF2, 7 differences between them of over 0.2 eV (0.61 on average) were 25% off, and 100% had the right sign. So rev-vdW-DF2 missed our pass mark (0.2 eV and 25%, with differences under 50% off and 85% right in sign). Trends between faces are barely tested. No measured case had a halogen, a precursor or a large ligand, or was on Mo or a compound."], "this_network": {"fragments": 90, "steps": {"with a saddle": 121, "with an estimated top": 2}, "layers": 12}, "how_steps_are_given": "Each functional's list is the reaction energy and the barrier (electronic, in eV), and log10 of the rate constant per second at 200, 300 and 400 °C. All are for the bare face, and count from reactants that lie apart, so crowding changes them. A rate is the constant times each reactant's coverage, and a landing's is for one site at its dose's pressure. The bonds and the prefactor are rev-vdW-DF2's, and the prefactor goes with the electronic barrier at 300 °C. The lists of fastest steps rank only scissions, chosen transfers and desorption, and not additions or most other reverse steps, which may be faster.", "cycle": {"simulation": "rev-vdW-DF2's at 400 °C", "outcome": "no growth of Rh, with solid C favoured", "route": "A closed route for one unit of film, which doesn't run at any useful rate. It's pieced together from the commonest steps in any of that simulation's cycles, with a preference for taking up a co-reactant and for ordinary by-products.", "net": {"reaction": "Rh(EtCp)(chd)(g) + 9/4 CH3OH(g) → Rh(s) + 13/2 C2H4(g) + 9/4 CO(g)", "electronic energy, and free energy at 200, 300 and 400 °C with each gas at 1 bar, in eV": {"rev-vdW-DF2": [5.14, 0.19, -0.72, -1.62], "r²SCAN+rVV10": [5.64, 0.69, -0.22, -1.13], "optB88-vdW": [4.66, -0.28, -1.2, -2.1], "RPBE": [3.53, -1.42, -2.33, -3.23]}, "agreement": "The functionals agree on the sign at 300 °C, where they differ by up to 2.11 eV, or 189% of its mean size.", "by_other_methods": {"about": "Enthalpy at 298 K, partly from measurement. The gases and the solid's free atoms are in each method, in Gaussians, with rev-vdW-DF2's vibrations. The atoms condense by their elements' measured enthalpies of sublimation (CRC Handbook, 2000), and a compound forms from its elements in rev-vdW-DF2. It has no spin–orbit coupling, whose lowering of a heavy atom would put deposition further downhill. No rate or simulation uses it. Against the tabulated enthalpies of 12 reductions of gaseous halides and oxides by H₂, the mean absolute error was 0.46 eV (20% of the mean size) in ωB97M-V, 0.55 (23%) in ωB97M(2) and 0.35 (15%) in CCSD(T). So ωB97M-V missed our pass mark (0.5 eV and 15%). On the 26 reactions by which the slabs' methods were checked, the mean absolute error was 0.72 eV (21% of the mean size) in ωB97M-V, 0.85 (25%) in ωB97M(2) and 0.32 (9.4%) in CCSD(T). On the 3 that burn ligands, the mean absolute error was 1.68 eV (2.7% of the mean size) in ωB97M-V, 1.68 (2.7%) in ωB97M(2) and 0.32 (2.1%) in CCSD(T) (on the 1 that gave a value). No scored case had Rh or Ir.", "enthalpy_at_25_°C_eV": {"CCSD(T)": 3.73, "ωB97M-V": 3.46, "ωB97M(2)": 4.24}}}, "doses": [{"dose": "Rh(EtCp)(chd)", "sum": "Rh(EtCp)(chd)(g) + 9 H* → Rh(s) + 13/2 C2H4(g)", "steps": [{"step": "Rh(EtCp)(chd)(g) → Rh(EtCp)(chd)*", "rev-vdW-DF2": [-1.5, 0.0, 3.7, 3.6, 3.6], "r²SCAN+rVV10": [-1.91, 0.0, 3.7, 3.6, 3.6], "optB88-vdW": [-1.52, 0.0, 3.7, 3.6, 3.6], "RPBE": [0.54, 0.54, -6.9, -5.8, -5.0]}, {"step": "Rh(EtCp)(chd)* → Rh(cyclo[C(CHCH3)CHCHCHCH])(chd)* + H*", "rev-vdW-DF2": [-2.14, 0.36, 10.4, 10.8, 11.2], "r²SCAN+rVV10": [-2.43, 0.32, 10.8, 11.2, 11.5], "optB88-vdW": [-2.07, 0.45, 9.4, 10.1, 10.5], "RPBE": [-0.86, 0.55, 8.3, 9.1, 9.7], "bonds_at_the_saddle": "C–H 1.43 Å", "log10_prefactor": 14.0}, {"step": "Rh(cyclo[C(CHCH3)CHCHCHCH])(chd)* → Rh(chd)* + cyclo[C(CHCH3)CHCHCHCH]*", "rev-vdW-DF2": [-0.38, 6.9, 8.1, 8.9], "r²SCAN+rVV10": [-0.34, 0.6, 6.9, 8.1, 8.9], "optB88-vdW": [-0.37, 0.62, 6.8, 8.0, 8.8], "RPBE": [-1.04, 0.57, 7.3, 8.4, 9.1], "bonds_at_the_saddle": "Rh–C 3.06 Å", "log10_prefactor": 13.4}, {"step": "Rh(chd)* → Rh(cyclo[CH2CHCHCHCHCH])* + H*", "rev-vdW-DF2": [-0.45, 0.58, 6.8, 7.7, 8.3], "r²SCAN+rVV10": [-0.64, 0.51, 7.5, 8.3, 8.8], "optB88-vdW": [-0.33, 0.63, 6.2, 7.2, 7.9], "RPBE": [0.3, 1.04, 1.8, 3.5, 4.8], "bonds_at_the_saddle": "C–H 1.18 Å", "log10_prefactor": 12.7}, {"step": "Rh(cyclo[CH2CHCHCHCHCH])* → Rh* + cyclo[CH2CHCHCHCHCH]*", "note": "Its top is the highest of several saddles.", "rev-vdW-DF2": [-0.04, 0.8, 4.4, 5.8, 6.9], "r²SCAN+rVV10": [-0.05, 0.88, 3.5, 5.1, 6.2], "optB88-vdW": [-0.01, 0.79, 4.4, 5.9, 6.9], "RPBE": [0.1, 0.73, 5.1, 6.4, 7.3], "bonds_at_the_saddle": "Rh–C 2.10 Å", "log10_prefactor": 12.8}, {"step": "cyclo[C(CHCH3)CHCHCHCH]* → cyclo[C(CHCH2)CHCHCHCH]* + H*", "rev-vdW-DF2": [-0.15, 0.6, 7.4, 8.3, 9.0], "r²SCAN+rVV10": [-0.24, 0.57, 7.7, 8.6, 9.2], "optB88-vdW": [-0.04, 0.71, 6.2, 7.4, 8.2], "RPBE": [0.04, 0.75, 5.9, 7.1, 7.9], "bonds_at_the_saddle": "C–H 1.34 Å", "log10_prefactor": 13.6}, {"step": "cyclo[C(CHCH2)CHCHCHCH]* → cyclo[C(CHCH)CHCHCHCH]* + H*", "rev-vdW-DF2": [0.0, 0.54, 8.7, 9.5, 10.0], "r²SCAN+rVV10": [-0.07, 0.51, 9.0, 9.7, 10.2], "optB88-vdW": [0.11, 0.64, 7.6, 8.5, 9.2], "RPBE": [0.12, 0.66, 7.4, 8.4, 9.1], "bonds_at_the_saddle": "C–H 1.61 Å", "log10_prefactor": 14.2}, {"step": "cyclo[C(CHCH)CHCHCHCH]* → cyclo[C(CHC)CHCHCHCH]* + H*", "rev-vdW-DF2": [0.0, 0.55, 8.5, 9.3, 9.9], "r²SCAN+rVV10": [-0.05, 0.56, 8.4, 9.3, 9.9], "optB88-vdW": [0.05, 0.62, 7.8, 8.8, 9.4], "RPBE": [0.02, 0.59, 8.0, 9.0, 9.6], "bonds_at_the_saddle": "C–H 1.59 Å", "log10_prefactor": 14.2}, {"step": "cyclo[C(CHC)CHCHCHCH]* → CHCHCHCHCCHC*", "rev-vdW-DF2": [0.27, 1.13, 1.5, 3.5, 4.9], "r²SCAN+rVV10": [0.23, 1.18, 0.9, 3.1, 4.5], "optB88-vdW": [0.34, 1.2, 0.8, 2.9, 4.4], "RPBE": [0.34, 1.2, 0.7, 2.9, 4.4], "bonds_at_the_saddle": "C–C 1.96 Å", "log10_prefactor": 13.5}, {"step": "cyclo[CH2CHCHCHCHCH]* → C6H6* + H*", "rev-vdW-DF2": [-0.6, 0.34, 10.4, 10.8, 11.2], "r²SCAN+rVV10": [-0.66, 0.33, 10.4, 10.9, 11.2], "optB88-vdW": [-0.53, 0.43, 9.5, 10.1, 10.5], "RPBE": [-0.47, 0.44, 9.3, 10.0, 10.4], "bonds_at_the_saddle": "C–H 1.51 Å", "log10_prefactor": 13.8}, {"step": "C6H6* → cyclo[CCHCHCHCHCH]* + H*", "rev-vdW-DF2": [0.63, 1.13, 3.0, 4.9, 6.2], "r²SCAN+rVV10": [0.56, 1.11, 3.2, 5.1, 6.4], "optB88-vdW": [0.72, 1.22, 2.1, 4.1, 5.5], "RPBE": [0.7, 1.21, 2.2, 4.2, 5.6], "bonds_at_the_saddle": "C–H 1.72 Å", "log10_prefactor": 14.8}, {"step": "CHCHCHCHCCHC* → CHCHCCHC* + C2H2*", "rev-vdW-DF2": [0.34, 1.16, 1.3, 3.4, 4.8], "r²SCAN+rVV10": [0.24, 1.17, 1.2, 3.3, 4.8], "optB88-vdW": [0.34, 1.23, 0.5, 2.8, 4.3], "RPBE": [0.26, 1.23, 0.6, 2.8, 4.3], "bonds_at_the_saddle": "C–C 1.99 Å", "log10_prefactor": 13.6}, {"step": "cyclo[CCHCHCHCHCH]* → cyclo[CCCHCHCHCH]* + H*", "rev-vdW-DF2": [0.38, 1.03, 4.0, 5.8, 7.1], "r²SCAN+rVV10": [0.47, 1.14, 2.8, 4.8, 6.2], "optB88-vdW": [0.28, 0.94, 5.0, 6.6, 7.8], "RPBE": [-0.12, 0.56, 9.0, 9.9, 10.6], "bonds_at_the_saddle": "C–H 1.47 Å", "log10_prefactor": 14.8}, {"step": "cyclo[CCCHCHCHCH]* → CCHCHCHCHC*", "rev-vdW-DF2": [-0.56, 0.77, 5.6, 6.9, 7.9], "r²SCAN+rVV10": [-0.77, 0.78, 5.4, 6.8, 7.8], "optB88-vdW": [-0.36, 0.84, 4.8, 6.3, 7.3], "RPBE": [-0.05, 0.8, 5.2, 6.6, 7.6], "bonds_at_the_saddle": "C–C 1.95 Å", "log10_prefactor": 13.7}, {"step": "CCHCHCHCHC* → CCHCHCCHC* + H*", "rev-vdW-DF2": [0.15, 0.88, 6.1, 7.5, 8.4], "r²SCAN+rVV10": [0.08, 0.96, 5.3, 6.8, 7.8], "optB88-vdW": [0.28, 0.93, 5.6, 7.1, 8.1], "RPBE": [0.29, 0.82, 6.7, 8.0, 8.9], "bonds_at_the_saddle": "C–H 1.54 Å", "log10_prefactor": 15.2}, {"step": "CCHCHCCHC* → CCHCHC* + CHC*", "rev-vdW-DF2": [0.28, 1.46, -1.2, 1.5, 3.3], "r²SCAN+rVV10": [0.19, 1.47, -1.3, 1.4, 3.2], "optB88-vdW": [0.33, 1.51, -1.7, 1.0, 2.9], "RPBE": [0.28, 1.5, -1.6, 1.1, 3.0], "bonds_at_the_saddle": "C–C 1.95 Å", "log10_prefactor": 14.3}, {"step": "CHCHCCHC* → CCHCCHC* + H*", "rev-vdW-DF2": [0.3, 0.76, 6.4, 7.7, 8.5], "r²SCAN+rVV10": [0.26, 0.78, 6.3, 7.5, 8.4], "optB88-vdW": [0.38, 0.86, 5.4, 6.8, 7.8], "RPBE": [0.35, 0.84, 5.6, 7.0, 7.9], "bonds_at_the_saddle": "C–H 1.63 Å", "log10_prefactor": 14.4}, {"step": "CCHCCHC* → CHCCHC* + C*", "rev-vdW-DF2": [-0.06, 1.15, 1.4, 3.5, 5.0], "r²SCAN+rVV10": [-0.2, 1.18, 1.1, 3.2, 4.7], "optB88-vdW": [0.0, 1.19, 1.0, 3.2, 4.7], "RPBE": [0.02, 1.21, 0.7, 2.9, 4.5], "bonds_at_the_saddle": "C–C 2.06 Å", "log10_prefactor": 13.6}, {"step": "CCHCHC* → CHCHC* + C*", "rev-vdW-DF2": [0.54, 1.53, -2.7, 0.0, 2.0], "r²SCAN+rVV10": [0.39, 1.54, -2.8, 0.0, 1.9], "optB88-vdW": [0.56, 1.56, -3.1, -0.3, 1.7], "RPBE": [0.59, 1.58, -3.3, -0.4, 1.6], "bonds_at_the_saddle": "C–C 2.08 Å", "log10_prefactor": 13.5}, {"step": "CHCCHC* → CCHC* + CH*", "rev-vdW-DF2": [0.07, 1.31, -0.7, 1.7, 3.3], "r²SCAN+rVV10": [0.02, 1.33, -0.9, 1.5, 3.2], "optB88-vdW": [0.11, 1.32, -0.7, 1.6, 3.3], "RPBE": [0.08, 1.28, -0.3, 2.0, 3.6], "bonds_at_the_saddle": "C–C 2.36 Å", "log10_prefactor": 13.2}, {"step": "CHCHC* → CCHC* + H*", "rev-vdW-DF2": [0.23, 0.75, 6.4, 7.6, 8.4], "r²SCAN+rVV10": [0.19, 0.75, 6.4, 7.6, 8.4], "optB88-vdW": [0.32, 0.84, 5.5, 6.8, 7.8], "RPBE": [0.29, 0.81, 5.8, 7.1, 8.0], "bonds_at_the_saddle": "C–H 1.63 Å", "log10_prefactor": 14.2}, {"step": "CCHC* → CHC* + C*", "times": "2", "rev-vdW-DF2": [-0.02, 1.13, 2.1, 4.2, 5.6], "r²SCAN+rVV10": [-0.18, 1.13, 2.2, 4.2, 5.6], "optB88-vdW": [0.04, 1.13, 2.2, 4.2, 5.6], "RPBE": [0.07, 1.18, 1.6, 3.7, 5.2], "bonds_at_the_saddle": "C–C 2.15 Å", "log10_prefactor": 14.1}, {"step": "C* + H* → CH*", "times": "3/2", "rev-vdW-DF2": [-0.28, 0.74, 5.5, 6.9, 7.8], "r²SCAN+rVV10": [-0.17, 0.82, 4.7, 6.2, 7.3], "optB88-vdW": [-0.35, 0.74, 5.5, 6.9, 7.9], "RPBE": [-0.37, 0.73, 5.6, 7.0, 8.0], "bonds_at_the_saddle": "C–H 1.61 Å", "log10_prefactor": 13.4}, {"step": "CH* + C* → CHC*", "times": "5/2", "rev-vdW-DF2": [0.45, 1.33, -1.1, 1.3, 3.1], "r²SCAN+rVV10": [0.57, 1.42, -2.1, 0.5, 2.4], "optB88-vdW": [0.45, 1.31, -1.0, 1.5, 3.2], "RPBE": [0.42, 1.3, -0.8, 1.6, 3.3], "bonds_at_the_saddle": "C–C 2.29 Å", "log10_prefactor": 13.0}, {"step": "CHC* + H* → C2H2*", "times": "11/2", "rev-vdW-DF2": [-0.27, 0.7, 6.0, 7.3, 8.3], "r²SCAN+rVV10": [-0.17, 0.75, 5.4, 6.8, 7.8], "optB88-vdW": [-0.4, 0.7, 6.0, 7.3, 8.3], "RPBE": [-0.39, 0.7, 6.0, 7.3, 8.2], "bonds_at_the_saddle": "C–H 1.61 Å", "log10_prefactor": 13.5}, {"step": "C2H2* + H* → CH2CH*", "times": "13/2", "rev-vdW-DF2": [0.42, 0.63, 6.1, 7.3, 8.2], "r²SCAN+rVV10": [0.46, 0.67, 5.7, 7.0, 7.9], "optB88-vdW": [0.37, 0.64, 6.0, 7.3, 8.1], "RPBE": [0.35, 0.62, 6.2, 7.4, 8.3], "bonds_at_the_saddle": "C–H 1.50 Å", "log10_prefactor": 12.9}, {"step": "CH2CH* + H* → C2H4*", "times": "13/2", "rev-vdW-DF2": [0.07, 0.52, 7.1, 8.2, 8.9], "r²SCAN+rVV10": [0.17, 0.62, 6.1, 7.3, 8.2], "optB88-vdW": [-0.08, 0.48, 7.6, 8.6, 9.3], "RPBE": [-0.13, 0.49, 7.5, 8.5, 9.2], "bonds_at_the_saddle": "C–H 1.61 Å", "log10_prefactor": 12.8}, {"step": "C2H4* → C2H4(g)", "times": "13/2", "rev-vdW-DF2": [1.26, 1.26, 3.3, 5.4, 6.9], "r²SCAN+rVV10": [1.49, 1.49, 0.7, 3.3, 5.1], "optB88-vdW": [1.23, 1.23, 3.6, 5.7, 7.2], "RPBE": [0.51, 0.51, 11.2, 12.0, 12.5], "log10_prefactor": 16.5}, {"step": "Rh* → Rh(s)", "reaction_energy_eV": {"rev-vdW-DF2": -1.55, "r²SCAN+rVV10": -1.62, "optB88-vdW": -1.47, "RPBE": -1.36}}]}, {"dose": "CH3OH", "sum": "9/4 CH3OH(g) → 9/4 CO(g) + 9 H*", "steps": [{"step": "CH3OH(g) → CH3OH*", "times": "9/4", "rev-vdW-DF2": [-0.66, 0.0, 5.2, 5.1, 5.1], "r²SCAN+rVV10": [-0.82, 0.0, 5.2, 5.1, 5.1], "optB88-vdW": [-0.7, 0.0, 5.2, 5.1, 5.1], "RPBE": [-0.03, 0.0, 1.8, 2.0, 2.2]}, {"step": "CH3OH* → CH2OH* + H*", "times": "9/4", "rev-vdW-DF2": [-0.13, 0.68, 6.4, 7.4, 8.1], "r²SCAN+rVV10": [-0.22, 0.65, 6.8, 7.7, 8.4], "optB88-vdW": [-0.04, 0.79, 5.2, 6.4, 7.3], "RPBE": [0.12, 0.89, 4.1, 5.5, 6.5], "bonds_at_the_saddle": "C–H 1.47 Å", "log10_prefactor": 13.4}, {"step": "CH2OH* → CHOH* + H*", "times": "9/4", "rev-vdW-DF2": [-0.22, 0.37, 10.1, 10.6, 10.9], "r²SCAN+rVV10": [-0.23, 0.31, 10.7, 11.1, 11.4], "optB88-vdW": [-0.12, 0.48, 9.0, 9.6, 10.1], "RPBE": [-0.21, 0.48, 8.9, 9.6, 10.1], "bonds_at_the_saddle": "C–H 1.53 Å", "log10_prefactor": 13.8}, {"step": "CHOH* → COH* + H*", "times": "9/4", "rev-vdW-DF2": [-0.88, 0.03, 13.0, 13.0, 13.0], "r²SCAN+rVV10": [-1.01, 0.0, 13.0, 13.1, 13.1], "optB88-vdW": [-0.78, 0.11, 12.2, 12.3, 12.3], "RPBE": [-0.8, 0.07, 12.6, 12.6, 12.7], "bonds_at_the_saddle": "C–H 1.32 Å", "log10_prefactor": 13.3}, {"step": "COH* → CO* + H*", "times": "9/4", "rev-vdW-DF2": [-0.71, 0.99, 3.8, 5.3, 6.4], "r²SCAN+rVV10": [-0.77, 1.05, 3.1, 4.8, 6.0], "optB88-vdW": [-0.72, 1.02, 3.5, 5.1, 6.2], "RPBE": [-0.72, 1.05, 3.1, 4.8, 6.0], "bonds_at_the_saddle": "O–H 1.34 Å", "log10_prefactor": 14.0}, {"step": "CO* → CO(g)", "times": "9/4", "rev-vdW-DF2": [2.1, 2.1, -5.7, -1.9, 0.7], "r²SCAN+rVV10": [2.3, 2.3, -7.8, -3.7, -0.8], "optB88-vdW": [2.0, 2.0, -4.6, -1.0, 1.5], "RPBE": [1.58, 1.58, -0.2, 2.7, 4.6], "log10_prefactor": 16.6}]}]}, "competing_reactions": {"fastest_steps_of_each_reactant_and_ligand": {"Rh(EtCp)(chd)*": [{"step": "Rh(EtCp)(chd)* → Rh(cyclo[C(CHCH3)CHCHCHCH])(chd)* + H*", "values": "as above"}, {"step": "Rh(EtCp)(chd)* → Rh(chd)* + (EtCp)*", "note": "Its top isn't a converged saddle, but is held where a learned potential's was.", "rev-vdW-DF2": [-2.06, 0.37, 9.2, 9.7, 10.2], "r²SCAN+rVV10": [-2.21, 0.36, 9.2, 9.8, 10.2], "optB88-vdW": [-2.06, 0.36, 9.2, 9.8, 10.2], "RPBE": [-1.63, 0.64, 6.2, 7.3, 8.1], "log10_prefactor": 13.0}, {"step": "Rh(EtCp)(chd)* → Rh(cyclo[CH2CHCHCHCHCH])(EtCp)* + H*", "rev-vdW-DF2": [-2.26, 0.77, 6.1, 7.3, 8.2], "r²SCAN+rVV10": [-2.59, 0.81, 5.6, 6.9, 7.8], "optB88-vdW": [-2.11, 0.76, 6.1, 7.3, 8.2], "RPBE": [-0.92, 7.7, 8.7, 9.3], "bonds_at_the_saddle": "C–H 1.48 Å", "log10_prefactor": 14.0}, {"step": "Rh(EtCp)(chd)* → Rh(EtCp)(chd)(g)", "rev-vdW-DF2": [1.5, 1.5, 1.8, 4.5, 6.4], "r²SCAN+rVV10": [1.91, 1.91, -2.6, 0.9, 3.3], "optB88-vdW": [1.52, 1.52, 1.6, 4.4, 6.3], "RPBE": [-0.54, 0.0, 13.0, 13.1, 13.1], "log10_prefactor": 17.7}], "CH3OH*": [{"step": "CH3OH* → CH3OH(g)", "rev-vdW-DF2": [0.66, 0.66, 9.6, 10.7, 11.4], "r²SCAN+rVV10": [0.82, 0.82, 7.9, 9.2, 10.1], "optB88-vdW": [0.7, 0.7, 9.2, 10.3, 11.1], "RPBE": [0.03, 0.03, 13.0, 13.1, 13.1], "log10_prefactor": 16.5}, {"step": "CH3OH* → CH2OH* + H*", "values": "as above"}, {"step": "CH3OH* → CH3O* + H*", "rev-vdW-DF2": [-0.2, 0.81, 6.1, 7.2, 8.0], "r²SCAN+rVV10": [-0.3, 0.86, 5.6, 6.8, 7.7], "optB88-vdW": [-0.15, 0.85, 5.7, 6.9, 7.8], "RPBE": [0.04, 0.93, 4.8, 6.1, 7.1], "bonds_at_the_saddle": "O–H 1.56 Å", "log10_prefactor": 14.3}], "(EtCp)*": [{"step": "(EtCp)* → cyclo[C(CHCH3)CHCHCHCH]* + H*", "rev-vdW-DF2": [-0.46, 0.34, 10.3, 10.8, 11.2], "r²SCAN+rVV10": [-0.56, 0.31, 10.7, 11.1, 11.4], "optB88-vdW": [-0.39, 0.43, 9.4, 10.1, 10.5], "RPBE": [-0.27, 0.48, 8.9, 9.7, 10.2], "bonds_at_the_saddle": "C–H 1.42 Å", "log10_prefactor": 13.8}], "chd*": [{"step": "chd* → cyclo[CH2CHCHCHCHCH]* + H*", "rev-vdW-DF2": [-0.62, 0.29, 10.2, 10.7, 11.1], "r²SCAN+rVV10": [-0.73, 0.28, 10.3, 10.8, 11.1], "optB88-vdW": [-0.52, 0.32, 9.9, 10.4, 10.8], "RPBE": [-0.45, 0.31, 10.0, 10.5, 10.9], "bonds_at_the_saddle": "C–H 1.14 Å", "log10_prefactor": 13.3}, {"step": "chd* → chd(g)", "rev-vdW-DF2": [2.4, 2.4, -7.2, -2.7, 0.4], "r²SCAN+rVV10": [2.81, 2.81, -11.5, -6.3, -2.7], "optB88-vdW": [2.3, 2.3, -6.1, -1.9, 1.1], "RPBE": [0.7, 0.7, 11.0, 12.2, 13.1], "log10_prefactor": 18.4}]}, "the_precursor_alone": {"about": "One dose and purge of the precursor on the clean face at 400 °C, in rev-vdW-DF2's simulation.", "gases_given_off_less_taken_up_per_nm2": {"H2(g)": 8.4, "Rh(EtCp)(chd)(g)": -1.6, "C6H6(g)": 0.23, "chd(g)": 0.022}, "left_on_each_nm2": {"CCHCHC(C)CHC*": 2.4, "CCHCHC*": 0.47}, "one_of_its_routes": "Rh(EtCp)(chd)(g) → Rh(s) + C6H6(g) + CCHCHC(C)CHC* + 4 H2(g)", "steps": [{"step": "Rh(EtCp)(chd)(g) → Rh(EtCp)(chd)*", "values": "as above"}, {"step": "Rh(EtCp)(chd)* → Rh(cyclo[C(CHCH3)CHCHCHCH])(chd)* + H*", "values": "as above"}, {"step": "Rh(cyclo[C(CHCH3)CHCHCHCH])(chd)* → Rh(chd)* + cyclo[C(CHCH3)CHCHCHCH]*", "values": "as above"}, {"step": "Rh(chd)* → Rh(cyclo[CH2CHCHCHCHCH])* + H*", "values": "as above"}, {"step": "Rh(cyclo[CH2CHCHCHCHCH])* → Rh* + cyclo[CH2CHCHCHCHCH]*", "values": "as above"}, {"step": "cyclo[C(CHCH3)CHCHCHCH]* → cyclo[C(CHCH2)CHCHCHCH]* + H*", "values": "as above"}, {"step": "cyclo[C(CHCH2)CHCHCHCH]* → cyclo[C(CHCH)CHCHCHCH]* + H*", "values": "as above"}, {"step": "cyclo[C(CHCH)CHCHCHCH]* → cyclo[C(CHC)CHCHCHCH]* + H*", "values": "as above"}, {"step": "cyclo[C(CHC)CHCHCHCH]* → CHCHCHC(CH)CHC*", "rev-vdW-DF2": [0.55, 1.17, 0.9, 3.0, 4.5], "r²SCAN+rVV10": [0.51, 1.19, 0.7, 2.8, 4.3], "optB88-vdW": [0.66, 1.26, -0.1, 2.2, 3.8], "RPBE": [0.67, 1.26, -0.1, 2.2, 3.8], "bonds_at_the_saddle": "C–C 1.99 Å", "log10_prefactor": 13.3}, {"step": "CHCHCHC(CH)CHC* → CCHCHC(CH)CHC* + H*", "rev-vdW-DF2": [-0.14, 0.44, 9.7, 10.4, 10.8], "r²SCAN+rVV10": [-0.21, 0.41, 10.0, 10.6, 11.0], "optB88-vdW": [-0.07, 0.51, 9.0, 9.8, 10.3], "RPBE": [-0.1, 0.49, 9.2, 9.9, 10.5], "bonds_at_the_saddle": "C–H 1.59 Å", "log10_prefactor": 14.2}, {"step": "cyclo[CH2CHCHCHCHCH]* → C6H6* + H*", "values": "as above"}, {"step": "CCHCHC(CH)CHC* → CCHCHC(C)CHC* + H*", "rev-vdW-DF2": [-0.15, 0.42, 10.3, 10.9, 11.3], "r²SCAN+rVV10": [-0.17, 0.44, 10.0, 10.7, 11.1], "optB88-vdW": [-0.15, 0.42, 10.2, 10.8, 11.3], "RPBE": [-0.29, 0.3, 11.5, 11.9, 12.2], "bonds_at_the_saddle": "C–H 1.59 Å", "log10_prefactor": 14.6}, {"step": "C6H6* → C6H6(g)", "rev-vdW-DF2": [2.39, 2.39, -7.8, -3.4, -0.4], "r²SCAN+rVV10": [2.81, 2.81, -12.3, -7.1, -3.5], "optB88-vdW": [2.21, 2.21, -5.9, -1.8, 1.0], "RPBE": [11.1, 12.2, 13.0], "log10_prefactor": 17.6}, {"step": "2 H* → H2*, with no saddle by assumption", "times": "4", "note": "Many starts of H2* fell apart as they relaxed on the learned potential PET-MAD, so the simulation lets it split and rejoin with no saddle, beside any path that has one. DFT didn't test that.", "reaction_energy_eV": {"rev-vdW-DF2": 0.57, "r²SCAN+rVV10": 0.62, "optB88-vdW": 0.53, "RPBE": 0.53}}, {"step": "H2* → H2(g)", "times": "4", "rev-vdW-DF2": [0.47, 0.47, 9.4, 10.2, 10.7], "r²SCAN+rVV10": [0.65, 0.65, 7.4, 8.6, 9.3], "optB88-vdW": [0.39, 0.39, 10.3, 10.9, 11.3], "RPBE": [0.22, 0.22, 12.0, 12.3, 12.6], "log10_prefactor": 14.3}, {"step": "Rh* → Rh(s)", "values": "as above"}]}, "by_thermodynamics": {"about": "Each reactant's most favourable overall reaction by itself or with the film, whatever its rate, among the calculated solids and this network's gases, by rev-vdW-DF2's free energy at 300 °C.", "Rh(EtCp)(chd)": {"reaction": "Rh(EtCp)(chd)(g) → Rh(s) + 35/4 C(s) + 17/4 CH4(g)", "electronic energy, and free energy at 200, 300 and 400 °C with each gas at 1 bar, in eV": {"rev-vdW-DF2": [-5.1, -7.24, -7.64, -8.02], "r²SCAN+rVV10": [-5.25, -7.4, -7.79, -8.17], "optB88-vdW": [-5.29, -7.44, -7.83, -8.21], "RPBE": [-4.25, -6.39, -6.79, -7.17]}, "agreement": "The functionals agree on the sign at 300 °C, where they differ by up to 1.04 eV, or 14% of its mean size."}, "CH3OH": {"reaction": "CH3OH(g) → 1/4 CO2(g) + 3/4 CH4(g) + 1/2 H2O(g)", "electronic energy, and free energy at 200, 300 and 400 °C with each gas at 1 bar, in eV": {"rev-vdW-DF2": [-0.68, -0.99, -1.04, -1.09], "r²SCAN+rVV10": [-0.7, -1.01, -1.06, -1.11], "optB88-vdW": [-0.68, -0.99, -1.04, -1.1], "RPBE": [-0.78, -1.09, -1.15, -1.2]}, "agreement": "The functionals agree on the sign at 300 °C, where they differ by up to 0.11 eV, or 10% of its mean size."}}, "decomposition_in_the_gas": {"method": "Single points in Gaussian bases in our DFT code, on PBE0-D3(BJ) structures, for the single steps that a search with the learned potential OrbMol-v2 found likeliest. Saddles have transition-state theory's rates, and bonds that break without one a ceiling, from rejoining at every collision. The rates are for 10 Pa of the vapour in 100 Pa of N2, and are forward ones alone, so less is lost where the products rejoin. Surfaces, chains and routes of several steps aren't counted, and can be far faster. Against 5 measured rates of silanes' and aluminium alkyls' eliminations at high pressure, the rates were off by a mean factor of 18.1 in ωB97M-V, 19.8 in PBE0-D3(BJ) and 86.0 in r²SCAN-D4. As free-energy barriers, in ωB97M-V, 8 differences between them of over 0.2 eV (0.68 on average) were 29% off, and 100% had the right sign. So ωB97M-V missed our pass mark (tenfold, with differences under 50% off and 85% right in sign). No transition metal's rate was checked, nor the slowing at low pressure. These rates aren't in the simulation.", "Rh(EtCp)(chd)": {"fastest_at_400_°C": "Rh(EtCp)(chd) → Rh(EtCp) + chd", "doubts": ["A cyclic diene can pass its hydrogens to the metal and on to another ligand, or lose them as H2, in several steps, which the total lacks.", "Some of these results are doubtful; see the notes after them."], "log10 of a ceiling on the calculated channels' forward rate per second at 200, 300 and 400 °C": {"ωB97M-V": [-13.1, -7.1, -2.9], "PBE0-D3(BJ)": [-15.3, -8.9, -4.4], "r²SCAN-D4": [-17.5, -10.7, -6.0], "ωB97M(2)": [-20.3, -13.0, -7.9], "CCSD(T)": [-18.8, -11.8, -6.9]}, "notes_on_the_results": {"doubts": ["The fastest channel, Rh(EtCp)(chd) → Rh(EtCp) + chd, needs a change of spin, so its real rate may be lower by many powers of ten.", "ωB97M-V's energy of Rh(EtCp)(chd) → Rh(EtCp) + chd is 52 kJ/mol below CCSD(T)'s 373 (both electronic), so the main value is unsure."]}}, "CH3OH": {"fastest_at_400_°C": "CH3OH → CH3 + OH", "log10 of a ceiling on the calculated channels' forward rate per second at 200, 300 and 400 °C": {"ωB97M-V": [-27.2, -20.1, -15.0], "PBE0-D3(BJ)": [-26.3, -19.3, -14.4], "r²SCAN-D4": [-24.5, -17.9, -13.2], "ωB97M(2)": [-27.5, -20.3, -15.2], "CCSD(T)": [-26.8, -19.7, -14.8]}}}}, "simulated_growth": {"about": "Simulated every 25 °C. Growth is the metal's atoms a nm² in the last cycle, and counts from 0.15. It's unlimited, as in chemical vapour deposition, if it's over 30 or if a dose of the precursor by itself still deposits over a quarter as much after 200 to 1,900 s of it, on the shared steps, which lack any traps or routes that this cycle's add. That deposit may then still be changing, by tenfold or more. What one reactant deposits otherwise is named at about that share, and etching is a net loss of the metal. Such rates assume an endless supply of gas. Self-limited growth needn't be saturated, since the cycle may clear the residues that stop a reactant by itself. A window is where growth is self-limited, the metal's share of the deposit is within 9 at.% of the film's, the precursor doesn't go on depositing with its residues, and no foreign solid is named. One is named only if it's favoured at the end of every dose (in unlimited growth, of the precursor's), among the elements and the incomplete set of compounds, nearly all binary, that were calculated. The face also has to hold over one atom a nm² of each of its foreign elements, even if only in whole ligands, so a solid may be favoured within a window too. Of several, the one that gains most for each of its atoms is named, though another may be more stable. All four functionals put every checked deposition from a halide, a carbonyl or RuO4 too far uphill, by about half of its enthalpy's mean size, so a lack of growth, or etching, may be false even where they agree.", "doubt": "The precursor's carbon has no sink in the model's main runs, so any that stays shuts the face, and limits the growth by assumption. A lack of deposition by the precursor alone, or a window's upper end, is therefore no sign that it's stable. In the other limit, if its carbon can also become graphite with no barrier, which may be too easy, the precursor alone first goes on depositing at 325 °C in rev-vdW-DF2. Only bare C atoms and chains become graphite, so any other fragments can jam the face, and delay that by over 100 K.", "rev-vdW-DF2": {"outcomes": {"50 to 650 °C": "no growth of Rh, with solid C favoured"}, "°C": [100, 150, 200, 250, 300, 350, 400], "Rh in a cycle": [0, 0, 0, 0, 0, 0, 0], "Rh from the precursor alone, with no sink for its carbon": [0, 0, 0, 0, 0, 0, 0], "Rh from the precursor alone, if its residues can form solids, and its carbon graphite, with no barrier": [0, 0, 0, 0.007, 0, 3.3, 6.0], "C left in broken ligands by its first dose": [18, 18, 19, 19, 19, 19, 19], "at_400_°C_where_the_cycles_give_no_growth": {"left_on_each_nm2": {"CCHCHC(C)CHC*": 2.5, "CCHCHC*": 0.33}, "most_limiting_step": "The face is still slowly filling with C, of which the doses remove less than they bring."}}, "r²SCAN+rVV10": {"outcomes": {"50 to 650 °C": "no growth of Rh, with solid C favoured"}, "°C": [100, 150, 200, 250, 300, 350, 400], "Rh in a cycle": [0, 0, 0, 0, 0, 0, 0], "Rh from the precursor alone, with no sink for its carbon": [0, 0, 0, 0, 0, 0, 0], "Rh from the precursor alone, if its residues can form solids, and its carbon graphite, with no barrier": [0, 0, 0, 0, 0.017, 3.3, 3.7], "C left in broken ligands by its first dose": [19, 20, 20, 20, 20, 20, 20], "at_400_°C_where_the_cycles_give_no_growth": {"left_on_each_nm2": {"CCHCHC(C)CHC*": 2.1, "CCHCHC*": 1.2}, "most_limiting_step": "The face is still slowly filling with C, of which the doses remove less than they bring."}}, "optB88-vdW": {"outcomes": {"50 to 600 °C": "no growth of Rh, with solid C favoured", "625 to 650 °C": "unlimited growth, with solid C favoured"}, "°C": [100, 150, 200, 250, 300, 350, 400], "Rh in a cycle": [0, 0, 0, 0, 0, 0, 0], "Rh from the precursor alone, with no sink for its carbon": [0, 0, 0, 0, 0, 0, 0], "Rh from the precursor alone, if its residues can form solids, and its carbon graphite, with no barrier": [0, 0, 0, 0, 0, 3.4, 5.8], "C left in broken ligands by its first dose": [18, 18, 18, 18, 18, 18, 18], "at_400_°C_where_the_cycles_give_no_growth": {"left_on_each_nm2": {"CCHCHC(C)CHC*": 2.7, "CCHCHC*": 0.1}, "most_limiting_step": "Rh(EtCp)(chd)* → Rh(chd)* + (EtCp)*, in the dose and purge of Rh(EtCp)(chd). Its barrier on the bare face is 0.36 eV. Made ten times faster both ways, it raises the growth a few cycles later from 0.00049 to 0.0039, the most of 34 tried that pile up no residue. Over the last 20 of 200 more cycles the mean growth is 0.00066 with that haste, and 0.00028 without."}}, "RPBE": {"outcomes": {"50 to 650 °C": "no growth of Rh"}, "°C": [100, 150, 200, 250, 300, 350, 400], "Rh in a cycle": [0, 0, 0, 0, 0, 0, 0], "Rh from the precursor alone, with no sink for its carbon": [0, 0, 0, 0, 0, 0, 0], "Rh from the precursor alone, if its residues can form solids, and its carbon graphite, with no barrier": [0, 0, 0, 0, 0, 0, 0], "C left in broken ligands by its first dose": [0, 0, 0, 0, 0, 0, 0], "at_400_°C_where_the_cycles_give_no_growth": {"left_on_each_nm2": {}, "most_limiting_step": "Rh(EtCp)(chd)* → Rh(cyclo[C(CHCH3)CHCHCHCH])(chd)* + H*, in the dose and purge of Rh(EtCp)(chd). Its barrier on the bare face is 0.55 eV. Made ten times faster both ways, it raises the growth a few cycles later from 1.8e-07 to 1.3e-06, the most of 46 tried that pile up no residue. Over the last 20 of 200 more cycles the mean growth is 1.3e-06 with that haste, and 1.8e-07 without."}}, "rev-vdW-DF2, if every adsorbate crowds every other": {"50 to 650 °C": "no growth of Rh, with solid C favoured"}}, "one_simulated_cycle": {"about": "Cycle 100 of rev-vdW-DF2's simulation at 400 °C, on each nm². Only the largest amounts are given.", "doses": [{"dose": "Rh(EtCp)(chd)", "gases_given_off_less_taken_up": {}, "left_after_its_purge": {"CCHCHC(C)CHC*": 2.6, "CCHCHC*": 0.31}}, {"dose": "CH3OH", "gases_given_off_less_taken_up": {"H2(g)": 0.06, "CH3OH(g)": -0.037, "CO(g)": 0.026, "HCHO(g)": 0.012}, "left_after_its_purge": {"CCHCHC(C)CHC*": 2.5, "CCHCHC*": 0.33}}]}, "simulated_window_up_to_400_°C": {"rev-vdW-DF2": "none", "r²SCAN+rVV10": "none", "optB88-vdW": "none", "RPBE": "none", "agreement": "No functional has one.", "rev-vdW-DF2, if every adsorbate crowds every other": "none"}}